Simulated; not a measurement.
{"formula": "CaLaAlO4", "space_group": "I4mm", "property": "electronic permittivity and Born charges", "method": {"name": "HSE06 perturbation theory, with the ions held, on the structure from r²SCAN", "program": "dft", "known_error": "In our tests of HSE06 on 19 crystals without moments, the electronic permittivity was typically 2% from the measured one, and at worst 35% too low."}, "notes": ["The indices and the reflectance, at normal incidence, hold well below the gap and above the vibrations, and the polarisability is by Clausius and Mossotti's relation. A single permittivity is a mean over directions, and the single index and the reflectance follow from the mean electronic permittivity. The principal indices are listed lowest first, and the birefringence is their spread.", "Tensors have x along a and y in the plane of a and b, and a Born tensor is that of the atom at its site's listed position, with a row for each direction of the field. An element's sites are numbered in the structure's order.", "The structure's stability wasn't tested in HSE06.", "The remaining notes are on the crystal's structure and ground state.", "The gap in r²SCAN is typically 20 to 30% too narrow, by our tests."], "structure": {"cell": {"a": 3.701, "c": 12.346}, "sites": [["Ca", "2a", 0, 0, 0], ["La", "2a", 0, 0, 0.2844], ["Al", "2a", 0, 0, 0.6285], ["O", "2a", 0, 0, 0.4765], ["O", "2a", 0, 0, 0.8103], ["O", "4b", 0, 0.5, 0.1407]], "relaxed_in": "r²SCAN", "starting_structure": "a calculated one, made by putting other elements into a structure from the Materials Project or the Crystallography Open Database and relaxing it with the learned potential PET-OMat"}, "values": {"electronic_permittivity": 3.79, "refractive_index": 1.95, "principal_refractive_indices": [1.941, 1.941, 1.96], "birefringence": 0.019, "reflectance_below_the_gap": 0.103, "electronic_polarisability_Å3_per_formula_unit": 9.73, "electronic_permittivity_tensor": [[3.77, 0, 0], [0, 3.77, 0], [0, 0, 3.84]], "born_charges_e": [{"site": "Ca", "mean": 2.47, "tensor": [[2.34, 0, 0], [0, 2.34, 0], [0, 0, 2.74]]}, {"site": "La", "mean": 4.0, "tensor": [[3.96, 0, 0], [0, 3.96, 0], [0, 0, 4.07]]}, {"site": "Al", "mean": 2.99, "tensor": [[2.95, 0, 0], [0, 2.95, 0], [0, 0, 3.07]]}, {"site": "O1", "mean": -2.36, "tensor": [[-1.89, 0, 0], [0, -1.89, 0], [0, 0, -3.3]]}, {"site": "O2", "mean": -2.51, "tensor": [[-2.67, 0, 0], [0, -2.67, 0], [0, 0, -2.21]]}, {"site": "O3", "mean": -2.29, "tensor": [[-2.46, 0, 0], [0, -2.24, 0], [0, 0, -2.19]]}]}, "ground_state": {"method": "r²SCAN", "program": "dft", "energy_above_hull_meV_per_atom": 29, "magnetic_order": "none"}, "run_times": {"this_property": ["HSE06 single point (7 atoms, 32 k-points): 8 s on 16 vCPUs (Intel Xeon).", "HSE06 DFPT permittivity and Born charges with their ground state (7 atoms, 32 k-points, 128-point k-mesh for the field's response in a reduced basis, 576-point k-mesh for the sum of the electric susceptibility, 4×4×4 k-mesh for the exact exchange in that response): 7.9 min on 32 vCPUs (Intel Xeon).", "Together these used 4.2 vCPU-hours."]}}